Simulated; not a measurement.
{"formula": "CrFeSb4", "space_group": "P2/m", "property": "relaxed structure and formation energy", "method": {"name": "r²SCAN", "program": "dft", "known_error": "On magnetic metals in our tests, it missed measured formation enthalpies by 0.08 eV per atom and volumes by 2% on average. Its competing phases and elements may have used any of our builds. Put on one zero, their energies agreed within 0.13 meV per atom in nine of ten, but about one magnetic run in fifty ended in another state."}, "notes": ["A learned potential took the relaxation's first steps, and DFT finished it. No distortion of lower symmetry was looked for, except any that an order of spins or orbitals brings, so the crystal may be unstable against one.", "The values with spin–orbit coupling rest on a further run, with no atom moved and the spins started along c. All the others leave it out.", "The hull is built from a list of measured and predicted phases of these elements, in the same method. Most of those were relaxed by a learned potential and then loosely by DFT, which in a few left the potential's cell as it was.", "In our tests the cohesive energies of 22 transition metals missed by 0.4 eV per atom on average, and a compound carries its elements' errors in proportion.", "The states at the Fermi level are averaged over about 0.1 eV.", "A label such as Sb1 counts that element's sites, in the structure's order.", "Our list of phases has no other structure of this formula, so none was compared.", "The relaxed crystal is itself among the listed phases, one from the Materials Project.", "r²SCAN puts the magnetic metals Cr, Fe and Co too low in energy beside many of their compounds, so one that has been made can seem unstable, most of all where that element is among its competing phases. In our tests, the formation energies of CoSb, Co₂P, Zr₂Co, HfCo₂, FeGe, FeSi and Cr₃Si lay about 0.1 to 0.2 eV per atom above measured ones, but those of Pt's alloys with Cr or Fe (CrPt₃, FePt, FePt₃ and Fe₃Pt) lay about as far below.", "A non-collinear magnetic order, of which none was calculated, may be lower.", "r²SCAN can give a metal moments that are too large, or that the real one lacks, and can choose the wrong order."], "caution": "Some of these results are doubtful; see the notes after them.", "structure": {"cell": {"a": 5.953, "b": 3.28, "c": 6.76, "beta": 90.03}, "sites": [["Cr", "1a", 0, 0, 0], ["Fe", "1h", 0.5, 0.5, 0.5], ["Sb", "2m", 0.1933, 0, 0.3689], ["Sb", "2n", 0.3269, 0.5, 0.8512]], "relaxed_in": "r²SCAN", "before_relaxation": {"source": "a calculated one from the Materials Project", "space_group": "P2/m", "cell": {"a": 5.944, "b": 3.224, "c": 6.691, "beta": 90.06}, "sites": [["Cr", "1a", 0, 0, 0], ["Fe", "1h", 0.5, 0.5, 0.5], ["Sb", "2m", 0.197, 0, 0.3662], ["Sb", "2n", 0.3223, 0.5, 0.8479]]}}, "values": {"formation_energy_eV_per_atom": 0.021, "energy_above_hull_meV_per_atom": 70, "cohesive_energy_eV_per_atom": 3.03, "band_gap_eV": 0.0, "states_at_fermi_level_per_eV_per_atom": 0.53, "unenhanced_sommerfeld_coefficient_mJ_per_K2_per_mol_of_atoms": 1.25, "density_g_per_cm3": 7.48, "volume_Å3_per_atom": 22.0, "magnetic_order": "antiferromagnetic", "kind_of_order_is_decided_in_this_method": true, "net_moment_μB_per_formula_unit": 0.0, "formation_energy_with_spin_orbit_eV_per_atom": 0.022, "band_gap_with_spin_orbit_eV": 0.0, "states_at_fermi_level_with_spin_orbit_per_eV_per_atom": 0.53, "dimensions_of_bonding": 3, "is_polar": false, "nearest_neighbours_Å": {"Fe–Sb": 2.59, "Cr–Sb": 2.74}, "neighbours": {"Cr": "6 Sb (4 at 2.74 and 2 at 2.75 Å) and 2 Cr at 3.28 Å", "Fe": "6 Sb (2 at 2.59 and 4 at 2.61 Å) [octahedron, angles 78 to 102°]", "Sb1": "2 Fe at 2.61 Å, 1 Cr at 2.75 Å and 1 Sb at 2.91 Å", "Sb2": "1 Fe at 2.59 Å, 2 Cr at 2.74 Å and 1 Sb at 2.88 Å"}, "shortest_distances_of_other_pairs_Å": {"Fe–Fe": 3.28}, "lowest_mixture_of_other_formulas": [{"formula": "Sb", "share_of_atoms": 0.5}, {"formula": "CrSb", "space_group": "P6_3/mmc", "share_of_atoms": 0.333, "formation_energy_eV_per_atom": -0.147, "structure_is_from": "the Materials Project"}, {"formula": "Fe", "share_of_atoms": 0.167}], "energy_above_that_mixture_meV_per_atom": 70}, "notes_on_the_results": {"notes": ["The formation energy is relative to antiferromagnetic bcc Cr, ferromagnetic bcc Fe and rhombohedral Sb.", "In its magnetic order, a distortion strains the crystal by up to 0.3% and shifts atoms by up to 0.01 Å, which is averaged out in the structure that is given."]}, "run_times": {"relaxation_and_ground_state": ["The learned potential PET-OMat, first guess at the structure, which DFT may not use (6 atoms): 7 s on 4 vCPUs (Intel Xeon).", "r²SCAN single point, 23 runs (spin-polarised): from 10 s (6 atoms, 360 k-points, light settings) to 5.0 min (24 atoms, 180 k-points) on 4 vCPUs, summing to 23 min.", "r²SCAN single point, 15 runs (spin-polarised): from 9 s (12 atoms, 180 k-points, light settings) to 83 s (24 atoms, 108 k-points, light settings) on 16 vCPUs, summing to 6.0 min.", "r²SCAN single point (24 atoms, 90 k-points, spin-polarised, light settings): 4 s on one H100 GPU.", "r²SCAN relaxation, 5 runs (spin-polarised): from 56 s (6 atoms, 288 k-points, 7 steps) to 4.4 min (12 atoms, 144 k-points, 15 steps) on 4 vCPUs (Intel Xeon), summing to 11 min.", "r²SCAN relaxation, 3 runs (spin-polarised): from 5 s (12 atoms, 160 k-points, 6 steps) to 6 s (24 atoms, 180 k-points, 5 steps) on one H100 GPU, summing to 17 s.", "r²SCAN relaxation (24 atoms, 72 k-points, spin-polarised, 6 steps): 59 s on 16 vCPUs (AMD EPYC).", "r²SCAN single point with band energies (12 atoms, 360 k-points, bands at 466 k-points, spin-polarised): 65 s on 16 vCPUs (AMD EPYC).", "r²SCAN single point with density of states (12 atoms, 72 k-points, 576-point k-mesh for the density of states, spin-polarised): 98 s on 4 vCPUs (Intel Xeon 6975P-C).", "r²SCAN+SOC single point with density of states (12 atoms, 72 k-points, 576-point k-mesh for the density of states): 2.8 min on 16 vCPUs (AMD EPYC).", "Together these used 5.3 vCPU-hours and 21 s of an H100."]}}